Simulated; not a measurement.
{"formula": "C9H15NO7", "space_group": "Cc", "property": "refractive index and optical absorption", "method": {"name": "r²SCAN+rVV10 by independent particles, moved to HSE06's gap, without excitons, local fields, phonons or spin–orbit coupling", "program": "dft", "known_error": "In our tests on 54 crystals with direct gaps over 1.2 eV, it missed the refractive index measured below the gap by 3% on average, while Abbe numbers were about a quarter too high, and absorption near the edge was often only half the measured."}, "notes": ["Local fields would lower the index and the absorption most for light polarised perpendicular to its chains.", "The onsets share the error of HSE06's gap. In our tests on 19 crystals other than halides to which it gave over 6 eV, HSE06 missed the measured gap, mostly an edge of absorption, by 0.65 eV on average, and was usually too narrow.", "Coordinates of k are in the reciprocal axes of the conventional cell.", "The remaining notes are on the crystal's structure and ground state.", "The gap in r²SCAN+rVV10 is typically 20 to 30% too narrow, by our tests."], "structure": {"cell": {"a": 4.939, "b": 18.058, "c": 11.723, "beta": 93.11}, "sites": [["C", "4a", 0, 0.0685, 0], ["C", "4a", 0.0083, 0.1987, 0.6079], ["C", "4a", 0.0767, 0.1236, 0.0924], ["C", "4a", 0.2289, 0.0835, 0.1918], ["C", "4a", 0.2505, 0.1861, 0.0505], ["C", "4a", 0.2977, 0.1363, 0.2906], ["C", "4a", 0.3131, 0.2426, 0.1449], ["C", "4a", 0.4469, 0.2064, 0.2528], ["C", "4a", 0.4818, 0.0996, 0.3822], ["H", "4a", 0.0761, 0.4707, 0.2646], ["H", "4a", 0.1089, 0.0374, 0.2222], ["H", "4a", 0.1105, 0.1532, 0.3296], ["H", "4a", 0.1557, 0.3087, 0.7358], ["H", "4a", 0.1267, 0.27, 0.1688], ["H", "4a", 0.1512, 0.2135, 0.9765], ["H", "4a", 0.2343, 0.4, 0.1966], ["H", "4a", 0.2528, 0.4898, 0.9594], ["H", "4a", 0.3061, 0.1774, 0.5087], ["H", "4a", 0.3576, 0.1122, 0.8611], ["H", "4a", 0.4169, 0.0616, 0.1596], ["H", "4a", 0.3856, 0.3546, 0.6218], ["H", "4a", 0.4412, 0.1632, 0.0232], ["H", "4a", 0.3919, 0.088, 0.6745], ["H", "4a", 0.4569, 0.2469, 0.322], ["O", "4a", 0.0194, 0.3675, 0.3238], ["O", "4a", 0.0244, 0.1366, 0.6524], ["O", "4a", 0.1069, 0.0646, 0.9078], ["O", "4a", 0.1342, 0.4525, 0.8532], ["O", "4a", 0.1691, 0.2208, 0.5308], ["O", "4a", 0.3076, 0.4768, 0.5283], ["O", "4a", 0.4896, 0.1241, 0.4833], ["N", "4a", 0.0549, 0.417, 0.2328]], "relaxed_in": "r²SCAN+rVV10", "starting_structure": "a measured one from the Crystallography Open Database"}, "values": {"refractive_index_at_long_wavelengths": 1.6, "electronic_permittivity": 2.55, "refractive_index_at_589_nm": 1.61, "refractive_index_at_589_nm_by_polarisation": {"at 30° from a": 1.56, "along b": 1.61, "at 27° from c": 1.66}, "birefringence_at_long_wavelengths": 0.099, "birefringence_at_589_nm": 0.104, "abbe_number": 65, "onset_of_direct_absorption_at_1_per_μm_eV": 6.59, "onset_above_band_gap_eV": 0.09, "onset_of_direct_absorption_at_10_per_μm_eV": 7.47, "direct_absorption_at_589_nm_per_μm": 0, "efficiency_of_an_ideal_solar_cell_0.5_μm_thick_by_direct_absorption_percent": 0.0}, "ground_state": {"method": "r²SCAN+rVV10", "program": "dft", "energy_above_hull_meV_per_atom": 170, "magnetic_order": "none"}, "notes_on_the_results": {"notes": ["Every transition is moved up by 1.29 eV, which makes the least direct gap 6.55 eV, as in HSE06. The band gap in HSE06 is 6.50 eV, and without phonons nothing is absorbed between the two.", "The transition across r²SCAN+rVV10's least direct gap, at the zone-boundary point k = (0, 1, 0), is weak: its Kane energy 2|p|²/m is 0.12 eV, as a mean over polarisations. The first transition at that point whose mean Kane energy is 1 eV or more lies 1.63 eV higher.", "Some polarisation reaches 1 per μm at 6.55 eV, and at 6.66 eV all of them do, a spread of 0.11 eV. The first polarisation lies along b and the last along a, 90° apart.", "Up to 14 eV, the mean ε₂, smoothed by 0.1 eV, has peaks of 2.4 at 8.4 eV and 1.7 at 9.8 eV."]}, "run_times": {"this_property": ["HSE06 single point with band energies (64 atoms, 10 k-points, bands at 5 k-points): 75 s on 16 vCPUs (Intel Xeon).", "r²SCAN+rVV10 single point with independent-particle optics (64 atoms, 45 k-points, 236 bands, k·p interpolation between the k-points): 1.7 min on 16 vCPUs (Intel Xeon).", "r²SCAN+rVV10 single point with independent-particle optics (64 atoms, 45 k-points, 1 k-point for the optics, 97 empty bands): 69 s on 16 vCPUs (Intel Xeon).", "Together these used 66 vCPU-minutes."]}}